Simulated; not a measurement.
{"subject": "Segregation of P in place of Al to the Σ7 (321)[-111] symmetric tilt boundary of RuAl (CsCl type)", "series": ["Guests in place of Al at the Σ7 (321)[-111] symmetric tilt boundary of RuAl (CsCl type), in which the guest changes", "P in place of Al at the grain boundaries of RuAl (CsCl type), in which the boundary changes"], "method": "Plane-wave PAW r²SCAN, at a cutoff of 450 eV, with no spin–orbit coupling, zero-point energy or entropy. The periodic cell has 180 sites and one guest for every 1.00 nm² of the boundary, 9.4 Å from its images. Its size is fixed, and its second boundary, whose atoms are held, is 12.2 Å away. The learned potential PET-MAD proposed forms at the boundary from 52 starts. r²SCAN relaxed 7 of those forms, mostly the likeliest to be lowest. The perfect crystal, in a cell of 128 sites, was searched likewise. Throughout, the perfect crystal included, the guest replaces one Al atom. It may prefer another sort of site, which isn't compared here. A guest beside a vacancy wasn't tried, and a large one may lie lower there. Relaxations ran to 0.015 eV/Å, looser than the program's default, on 4 k-points with a Gaussian smearing of 0.25 eV. Each energy is a single point on 23 k-points, at a smearing of 0.15 eV, with a search for lower electronic states, extrapolated to no smearing. In those the program solves a few k-points and interpolates to the rest, which isn't its default, and the search's trials take a coarser mesh. The other cells' meshes are about as dense. The other methods are such single points on r²SCAN's lowest structures, scaled to their own volume of RuAl: PBEsol (360 eV, lengths × 0.9975) and RPBE (360 eV, lengths × 1.0131). Neighbours are an element's atoms up to 1.25 times as far as its nearest. A segregation energy is a form's energy less that of the guest's lowest form in the perfect crystal, so a negative one means that the boundary binds it. Whether the guest would dissolve or precipitate isn't tested.", "known_errors": "In our tests on 6 cases in conducting compounds, twice the area moved the lowest segregation energy by 0.03 eV on average (3% of the mean size, and at most 0.05 eV), and the change in the work of separation by 0.02 eV on average (2% of the mean size, and at most 0.03 eV). Harder searches on other potentials found a form over 0.05 eV lower, in the bulk or at the boundary, in 1 of 20 random cases, and on the faces in 1 of 20. The wider cells were of NiAl, RuAl and TiN, the searches were in those, ZrN and TaN, and neither had a silicide or an antisite.", "lab_check": "Too few measurements could be compared to pass or fail our segregation energies in conducting compounds. Against the only one, a loosely measured free energy in NiAl, r²SCAN bound the guest too strongly, by 438% of the measured size.", "clean_boundary": {"method": "r²SCAN", "crystal": "CsCl type", "sigma": 7, "disorientation_deg": 38.21, "energy_J_m2": 1.542, "excess_volume_A": 0.24, "work_of_separation_J_m2": 3.82, "roomiest_hole_radius_A": 1.94, "roomiest_hole_radius_in_the_bulk_A": 1.67, "repeat_in_coincidence_cells": 1, "found_by": "A search of 764 trials on interatomic potentials, ranked by the learned PET-MAD, varied the grains' slide, the boundary's number of atoms and its repeat, at the crystal's composition. r²SCAN relaxed the lowest candidates, and this is the lowest of those that ended soundly, or the simplest that ties with it."}, "in_the_perfect_crystal": [{"form": "in place of Al", "r²SCAN": {"site_without_the_guest": {"neighbours": "8 Ru at a mean 2.58 Å and 6 Al at a mean 2.98 Å", "Voronoi_volume_A3": 13.3}, "guest_to_neighbours_A": {"Ru": [2.48, 2.48, 2.48, 2.48, 2.48, 2.48, 2.48, 2.48], "Al": [3.07, 3.07, 3.07, 3.07, 3.07, 3.07]}, "guest_Voronoi_volume_A3": 12.3, "largest_move_of_the_host_A": 0.1, "guest_Bader_charge_e": -0.27}}], "at_the_boundary": [{"form": "in place of Al, on the plane (the tightest site)", "such_places_per_nm2": 3.0, "r²SCAN": {"site_without_the_guest": {"neighbours": "7 Ru at a mean 2.50 Å and 5 Al at a mean 2.90 Å", "Voronoi_volume_A3": 12.8}, "guest_to_neighbours_A": {"Ru": [2.31, 2.31, 2.33, 2.35, 2.38, 2.39, 2.78], "Al": [2.72, 2.76, 3.05, 3.14, 3.21]}, "guest_Voronoi_volume_A3": 11.7, "largest_move_of_the_host_A": 0.21, "guest_Bader_charge_e": -0.3, "segregation_energy_eV": -0.58}}, {"form": "in place of Al, 2.2 Å from the plane", "such_places_per_nm2": 3.0, "r²SCAN": {"site_without_the_guest": {"neighbours": "7 Ru at a mean 2.55 Å and 5 Al at a mean 2.89 Å", "Voronoi_volume_A3": 13.4}, "guest_to_neighbours_A": {"Ru": [2.3, 2.33, 2.38, 2.39, 2.43, 2.45, 2.68], "Al": [2.79, 2.83, 2.93, 3.0, 3.16]}, "guest_Voronoi_volume_A3": 12.1, "largest_move_of_the_host_A": 0.27, "guest_Bader_charge_e": -0.29, "segregation_energy_eV": -0.27}}, {"form": "in place of Al, 2.3 Å from the plane", "such_places_per_nm2": 3.0, "r²SCAN": {"site_without_the_guest": {"neighbours": "8 Ru at a mean 2.61 Å and 6 Al at a mean 2.98 Å", "Voronoi_volume_A3": 13.4}, "guest_to_neighbours_A": {"Ru": [2.32, 2.35, 2.36, 2.4, 2.43, 2.51, 2.64], "Al": [2.79, 2.93, 2.94, 2.98, 3.17]}, "guest_Voronoi_volume_A3": 12.2, "largest_move_of_the_host_A": 0.39, "guest_Bader_charge_e": -0.27, "segregation_energy_eV": -0.07}}, {"form": "in place of Al, 1.3 Å from the plane", "such_places_per_nm2": 3.0, "r²SCAN": {"site_without_the_guest": {"neighbours": "7 Ru at a mean 2.57 Å and 6 Al at a mean 2.98 Å", "Voronoi_volume_A3": 13.7}, "guest_to_neighbours_A": {"Ru": [2.33, 2.38, 2.4, 2.44, 2.52, 2.56, 2.58], "Al": [2.85, 2.85, 3.01, 3.17, 3.18, 3.29]}, "guest_Voronoi_volume_A3": 12.7, "largest_move_of_the_host_A": 0.16, "guest_Bader_charge_e": -0.33, "segregation_energy_eV": -0.02}}, {"form": "in place of Al, 1.5 Å from the plane", "such_places_per_nm2": 3.0, "r²SCAN": {"site_without_the_guest": {"neighbours": "7 Ru at a mean 2.58 Å and 6 Al at a mean 2.93 Å", "Voronoi_volume_A3": 13.6}, "guest_to_neighbours_A": {"Ru": [2.32, 2.36, 2.38, 2.43, 2.55, 2.55, 2.64], "Al": [2.87, 2.88, 2.96, 3.06, 3.12, 3.26]}, "guest_Voronoi_volume_A3": 12.6, "largest_move_of_the_host_A": 0.3, "guest_Bader_charge_e": -0.3, "segregation_energy_eV": -0.01}}, {"form": "in place of Al, 2.9 Å from the plane", "such_places_per_nm2": 3.0, "r²SCAN": {"site_without_the_guest": {"neighbours": "8 Ru at a mean 2.61 Å and 6 Al at a mean 3.00 Å", "Voronoi_volume_A3": 13.6}, "guest_to_neighbours_A": {"Ru": [2.38, 2.41, 2.42, 2.44, 2.44, 2.44, 2.53], "Al": [2.87, 2.96, 3.04, 3.05, 3.08]}, "guest_Voronoi_volume_A3": 12.5, "largest_move_of_the_host_A": 0.34, "guest_Bader_charge_e": -0.26, "segregation_energy_eV": 0.04}}, {"form": "in place of Al, 0.3 Å from the plane (the roomiest site)", "such_places_per_nm2": 3.0, "r²SCAN": {"site_without_the_guest": {"neighbours": "8 Ru at a mean 2.71 Å and 6 Al at a mean 3.19 Å", "Voronoi_volume_A3": 15.3}, "guest_off_that_site_A": 0.48, "guest_to_neighbours_A": {"Ru": [2.34, 2.39, 2.4, 2.42, 2.48, 2.48, 2.83], "Al": [2.89, 2.96, 3.08, 3.15, 3.46]}, "guest_Voronoi_volume_A3": 13.5, "largest_move_of_the_host_A": 0.3, "guest_Bader_charge_e": -0.28, "segregation_energy_eV": 0.21}}], "lowest_form": {"segregation_energy_eV": {"r²SCAN": -0.58, "PBEsol": -0.54, "RPBE": -0.57}, "agreement": "The methods agree on the sign. In r²SCAN, PBEsol and RPBE the boundary binds the guest. They span 0.04 eV, or 7% of the largest."}, "cohesion": {"method": "The cell is parted at the weakest cut that was found for the clean boundary (others may be as weak) by 13 Å of vacuum, with a dipole correction, and relaxed. The change in the work of separation is the guest's energy on the faces less that in its lowest form at the boundary (Rice and Wang's measure), so a positive one strengthens it and a negative one embrittles it. This is ideal brittle parting, with no plasticity, and it matters only as far as the guest gathers there. r²SCAN relaxed 3 of the potential's forms on the faces.", "lab_check": "Too few measurements could be compared to pass or fail our changes to cohesion in conducting compounds. r²SCAN had the right sign for 0 of 2 guests that mechanical tests find to strengthen NiAl's boundaries, or for 2 of 2 with the guest left where the cut finds it. No other compound was checked.", "doubts": ["Some of these results are doubtful; see the notes after them."], "with_the_guest_in_its_lowest_form_on_or_just_under_either_face": {"form": "in place of Al, 0.2 Å beneath the outermost plane of a face that ends in Al and Ru", "r²SCAN": {"site_without_the_guest": {"neighbours": "5 Ru at a mean 2.56 Å and 3 Al at a mean 2.92 Å"}, "guest_to_neighbours_A": {"Ru": [2.31, 2.37, 2.38, 2.38, 2.46], "Al": [2.86, 2.9, 2.91]}, "largest_move_of_the_host_A": 0.34, "guest_Bader_charge_e": -0.33, "change_in_work_function_eV": -0.05, "segregation_energy_eV": -0.86}, "change_in_work_of_separation_eV_per_guest": {"r²SCAN": -0.28, "PBEsol": -0.12, "RPBE": -0.31}, "at_this_coverage": {"r²SCAN": {"J_m2": -0.04, "percent_of_the_clean_work": -1.2}}, "agreement": "The methods agree on the sign. In r²SCAN, PBEsol and RPBE it lowers the work of separation of the boundary. They span 0.19 eV, or 61% of the largest."}, "with_the_guest_left_where_that_cut_finds_it": "the same form", "notes_on_the_results": {"doubts": ["In r²SCAN, on the faces, the cell without the guest is magnetic, which may be an artefact."]}}, "structure": {"about": "The lowest form at the boundary, relaxed in r²SCAN, in Å, from the guest outwards. The boundary is normal to z.", "cell": [[8.611, -6.444, 0.0], [6.889, 6.444, 0.0], [0.0, 0.0, 24.395]], "atoms": "P 0.00 0.00 0.00; Ru -1.13 -0.41 1.98; Ru -1.08 -0.52 -1.98; Ru 2.33 -0.03 0.03; Ru 0.67 1.82 -1.32; Ru 0.54 -2.32 -0.03; Ru 0.63 1.91 1.29; Al 1.41 -0.40 2.29; Al 1.47 -0.53 -2.27; Ru -2.78 -0.04 0.04; Al -1.94 1.90 -1.40; Al -1.98 2.02 1.38; Al -2.02 -2.49 -0.12; Al -0.17 -2.67 2.84; Al -0.22 1.30 -3.71; Al -0.26 1.43 3.70; Al -0.13 -2.77 -2.85; Al -0.24 3.97 -0.14; Al 3.25 1.84 -1.40; Al 3.19 -2.42 -0.10; Al 3.21 1.95 1.38; Al -3.74 -0.53 -2.22; Al -3.81 -0.41 2.25; Ru 3.98 -0.44 2.15; Ru 2.42 -2.67 2.80; Ru 4.04 -0.56 -2.13; Ru 2.38 1.34 -3.72; Ru 2.34 1.47 3.71; Ru 2.32 4.01 -0.07; Ru 0.57 -0.87 4.53; Ru 2.45 -2.80 -2.83; Ru 0.63 -0.99 -4.54; Ru -2.75 -2.66 2.77; Ru -0.99 3.65 -2.84; Ru -1.05 -4.48 1.30; Ru -2.72 -2.79 -2.80; Ru -1.02 3.78 2.81; Ru -2.79 1.32 -3.70; Ru -1.00 -4.56 -1.31; Ru -2.82 1.44 3.69; Al 1.49 -4.45 1.37; Al 1.60 3.65 -2.85; Ru -2.82 4.04 -0.07; Al 1.56 3.76 2.83; Al 5.00 0.00 0.01; Al -2.00 -0.86 4.51; Al -1.95 -0.98 -4.51; Ru -4.47 1.89 -1.32; Al 1.54 -4.58 -1.40; Ru -4.52 1.97 1.29; Al -5.31 -0.02 0.01; Al 3.15 -0.85 4.56; Al 3.21 -0.97 -4.55; Al -3.56 3.66 -2.87; Al -3.60 3.76 2.85; Ru 0.68 3.17 -5.26; Ru -1.10 -3.15 5.25; Ru 0.62 3.29 5.26; Ru 0.62 -4.99 3.70; Ru -1.07 0.85 -6.09; Ru -1.12 0.99 6.08; Ru -1.04 -3.27 -5.25; Al 1.50 -3.14 5.25; Al 4.91 1.45 3.71; Al 4.95 1.31 -3.71; Al 1.46 0.99 6.09; Al 1.51 0.86 -6.10; Ru 0.65 -5.11 -3.71; Al 1.55 -3.27 -5.25; Al -1.90 3.17 -5.25; Ru -4.53 -0.99 -4.53; Al -1.94 3.30 5.24; Ru -4.59 -0.87 4.53; Al -5.38 1.31 -3.71; Ru -6.32 -0.55 -2.13; Al -5.42 1.44 3.71; Ru -6.39 -0.42 2.15; Al 6.50 -0.41 2.25; Al 3.28 3.18 -5.25; Al 6.59 -0.53 -2.22; Al 3.23 3.31 5.24; Al -0.30 -1.31 6.93; Al -0.25 -1.45 -6.95; Al -0.23 5.47 -4.55; Al -3.66 0.86 -6.10; Al -3.70 1.00 6.08; Al -0.29 5.59 4.56; Ru 4.07 -3.15 5.26; Ru 5.75 -0.87 4.55; Ru 4.05 1.00 6.09; Ru 4.10 0.86 -6.10; Ru 2.30 -1.31 6.93; Ru 5.80 -0.99 -4.54; Ru 4.12 -3.28 -5.26; Ru 2.35 -1.45 -6.93; Ru 7.57 -0.05 0.05; Ru -2.87 -1.30 6.91; Ru -2.82 -1.44 -6.92; Al -0.17 2.70 -7.62; Al -0.24 2.84 7.64; Al -0.26 -5.44 6.09; Al -0.21 -5.58 -6.10; Ru 2.41 2.72 -7.65; Ru 0.62 -3.59 7.65; Ru 2.34 2.86 7.65; Ru 0.59 0.54 8.48; Ru 0.64 0.39 -8.49; Ru 0.69 -3.73 -7.65; Al 4.87 -1.31 6.93; Ru -2.76 2.71 -7.65; Ru -1.10 5.00 -6.93; Al 4.91 -1.45 -6.95; Ru -2.83 2.85 7.65; Al -1.96 -3.60 7.64; Al -1.89 -3.74 -7.62; Ru -1.15 5.13 6.93; Al -1.93 0.39 -8.48; Al -1.99 0.56 8.47; Ru -6.24 0.86 -6.10; Ru -6.29 1.00 6.09; Al -5.46 -1.31 6.93; Al -5.42 -1.45 -6.95; Al 3.20 -3.60 7.64; Al 3.18 0.56 8.48; Al 3.23 0.39 -8.48; Al 3.28 -3.74 -7.63; Ru -1.20 -1.77 9.35; Al 1.37 -1.78 9.33; Ru -4.53 0.39 -8.49; Ru -4.58 0.54 8.47; Al 1.42 -1.92 -9.35; Ru -1.17 -1.95 -9.40; Al -3.80 -1.78 9.32; Al -3.75 -1.92 -9.34; Ru 5.75 0.54 8.48; Ru 5.80 0.39 -8.49; Ru 3.96 -1.77 9.35; Al 1.67 2.24 -9.93; Ru -0.95 2.24 -10.04; Al 1.53 2.41 9.98; Ru -1.07 2.42 10.06; Ru 4.00 -1.95 -9.40; Al 1.46 -5.89 8.48; Ru 0.55 4.49 -9.40; Ru 0.52 4.67 9.35; Al -2.03 4.52 -9.35; Al -2.08 4.66 9.33; Al -0.19 -4.03 9.98; Al -3.50 2.24 -9.93; Al -0.06 -4.21 -9.93; Al -0.32 0.03 10.80; Al -0.22 -0.17 -10.83; Al -3.63 2.41 9.98; Al -7.10 0.39 -8.48; Ru 2.38 -4.02 10.06; Ru 2.23 0.01 10.87; Ru 4.22 2.24 -10.04; Ru 4.10 2.42 10.06; Ru 2.33 -0.13 -10.91; Ru 2.49 -4.20 -10.04; Ru -2.94 0.01 10.87; Ru -2.84 -0.13 -10.91; Al 4.84 0.03 10.80; Al 4.94 -0.17 -10.83; Al -5.39 -0.17 -10.83; Al -5.49 0.03 10.80; Ru 0.56 1.92 -12.13; Ru 0.60 -2.17 12.09; Al -1.98 -2.13 11.96; Al -2.06 1.88 -12.19; Al 3.18 -2.13 11.96; Al 3.11 1.88 -12.19; Al -0.26 4.32 11.96; Ru -1.16 -4.52 -12.13; Al 1.38 -4.56 -12.19; Ru -4.56 -2.17 12.09; Ru -4.61 1.92 -12.13; Ru -2.84 4.28 12.09; Ru 7.40 0.01 10.87; Ru 7.50 -0.13 -10.91"}, "run_times": ["relaxations with the learned potential PET-MAD, which propose the guest's sites, 3 runs (128 to 180 atoms): 54 to 392 s each on 16 vCPUs (AMD EPYC).", "r²SCAN relaxation, 11 runs (128 to 180 atoms): 93 to 1,132 s each on 8 vCPUs (AMD EPYC, Intel Xeon).", "r²SCAN single point, with a search for lower electronic states, in the DFT code, 9 runs (128 to 180 atoms): 162 to 3,004 s each on 16 vCPUs (AMD EPYC, Intel Xeon).", "r²SCAN single point, with a search for lower electronic states, in the DFT code, 2 runs (128 to 180 atoms): 39 to 51 s each on one H200.", "PBEsol stresses of the perfect crystal, for its lattice, in the DFT code (2 atoms): 5 s on 16 vCPUs (AMD EPYC).", "PBEsol single point, with a search for lower electronic states, in the DFT code, 4 runs (128 to 180 atoms): 17 to 27 s each on one H200.", "RPBE stresses of the perfect crystal, for its lattice, in the DFT code (2 atoms): 5 s on 16 vCPUs (AMD EPYC).", "RPBE single point, with a search for lower electronic states, in the DFT code, 3 runs (128 to 180 atoms): 19 to 36 s each on one H200.", "RPBE single point, with a search for lower electronic states, in the DFT code, 3 runs (128 to 180 atoms): 21 to 37 s each on one H100.", "PBEsol single point, with a search for lower electronic states, in the DFT code, 2 runs (180 atoms): 32 to 36 s each on one H100.", "r²SCAN relaxation (180 atoms): 804 s on 16 vCPUs (AMD EPYC).", "r²SCAN relaxation, 4 runs (180 atoms): 31 to 62 s each on one H100.", "r²SCAN single point, with a search for lower electronic states, in the DFT code (180 atoms): 53 s on one H100."]}